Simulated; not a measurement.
{"formula": "YZnAl", "space_group": "P6_3/mmc", "property": "phonon-limited electrical resistivity", "method": {"name": "An attempt at harmonic phonons and their coupling to the electrons by linear response in r²SCAN, without spin–orbit coupling", "program": "dft", "known_error": "In our tests, several metals that have been made had an imaginary phonon in PBEsol, and of the 48 that didn't, three had one in r²SCAN."}, "notes": ["The remaining notes are on the crystal's structure and ground state.", "A real form can lie above another if it is made at high pressure or temperature. DFT can also misrank two forms, as r²SCAN puts rutile above anatase, and hcp Co above bcc."], "caution": "The crystal's structure or ground state is in some doubt; see the notes after the results.", "structure": {"cell": {"a": 4.432, "c": 7.298}, "sites": [["Y", "2a", 0, 0, 0], ["Zn", "2c", "1/3", "2/3", 0.25], ["Al", "2d", "1/3", "2/3", 0.75]], "relaxed_in": "r²SCAN", "starting_structure": "a calculated one from the Materials Project"}, "values": {"resistivity_300K_microohm_cm": null}, "ground_state": {"method": "r²SCAN", "program": "dft", "energy_above_hull_meV_per_atom": 9, "magnetic_order": "none"}, "notes_on_the_results": {"notes": ["No value is given. In r²SCAN it has an imaginary harmonic phonon, of 11.9i meV at Γ. The crystal may distort, or be held by its atoms' own motion, or the functional may be wrong. In that phonon, Al has 63% of the atoms' mean square displacement and Zn 33%. That displacement is 100% along c. Of the mean square motion between Al and its nearest neighbours (Zn), nearly all is across the bonds.", "The remaining notes are on the crystal's structure and ground state.", "The crystal lies 9 meV per atom above another structure of this formula, one built by analogy with a form of HoRhAl, in space group Pnma."]}, "run_times": {"this_property": ["r²SCAN single point, 2 runs (6 atoms): 4 s (100 k-points) and 10 s (847 k-points) on 4 vCPUs (AMD EPYC).", "r²SCAN relaxation (6 atoms, 405 k-points, 4 steps): 9 s on 4 vCPUs (AMD EPYC).", "r²SCAN DFPT electron–phonon coupling with its ground state, Boltzmann resistivity and Eliashberg equations, stopped early after an imaginary phonon (6 atoms, 144 k-points, 18-point q-mesh): 52 s on 16 vCPUs (AMD EPYC).", "Together these used 15 vCPU-minutes."]}}